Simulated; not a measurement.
{"formula": "K3HoTm2S6", "space_group": "C2/m", "property": "electric field gradients and quadrupole couplings", "method": {"name": "r²SCAN+rVV10", "program": "our DFT code", "known_error": "In our tests on 74 crystals, 83 quadrupole couplings of various elements lay typically 10% from the measured ones, and within 25% four times in five, though small ones can be far off."}, "notes": ["The gradients are for atoms at rest. Vzz is the tensor's principal value of largest size. A coupling is the size of eQVzz/h, for the isotope's tabulated quadrupole moment Q (Stone, IAEA, INDC(NDS)-0833, 2021). A site's number counts its element's sites in the structure's order.", "Any hyperfine field from the 4f moments of Ho and Tm is left out.", "The remaining notes are on the crystal's structure and ground state.", "Ho and Tm are calculated as trivalent, with their 4f electrons held in the core, so those moments and levels are left out. Their PAW files are pslibrary's, regenerated with an added f projector that was set by agreement with VASP.", "Tm's empty 4f level may really lie below the conduction band, and narrow the gap.", "The gap in r²SCAN+rVV10 is usually too narrow, unless a real 4f level lies inside it."], "values": {"sites": {"K1": {"Vzz_1e21_V_per_m2": -2.06, "asymmetry": 0.01, "Vzz_axis": "at 44° to its shortest bond (to S)", "isotope": "39K", "quadrupole_coupling_size_MHz": 3.01, "highest_NQR_line_MHz": 1.5}, "K2": {"Vzz_1e21_V_per_m2": -2.06, "asymmetry": 0.01, "Vzz_axis": "at 46° to its shortest bond (to S)", "isotope": "39K", "quadrupole_coupling_size_MHz": 3.0, "highest_NQR_line_MHz": 1.5}, "Ho": {"Vzz_1e21_V_per_m2": null}, "Tm": {"Vzz_1e21_V_per_m2": null}, "S1": {"Vzz_1e21_V_per_m2": -0.176, "asymmetry": 0.69, "isotope": "33S", "quadrupole_coupling_size_MHz": 0.295, "highest_NQR_line_MHz": 0.159}, "S2": {"Vzz_1e21_V_per_m2": -0.173, "asymmetry": 0.63, "isotope": "33S", "quadrupole_coupling_size_MHz": 0.29, "highest_NQR_line_MHz": 0.154}}}, "structure": {"cell": {"a": 6.877, "b": 11.913, "c": 7.613, "beta": 107.53}, "sites": [["K", "2a", 0, 0, 0], ["K", "4g", 0, 0.3338, 0], ["Ho", "2d", 0, 0.5, 0.5], ["Tm", "4h", 0, 0.1667, 0.5], ["S", "4i", 0.2318, 0, 0.7019], ["S", "8j", 0.2352, 0.3322, 0.7021]], "relaxed_in": "r²SCAN+rVV10", "starting_structure": "a calculated one from the Alexandria database"}, "ground_state": {"method": "r²SCAN+rVV10", "program": "our DFT code", "energy_above_hull_meV_per_atom": 0, "magnetic_order_without_4f_moments": "none"}, "notes_on_the_results": {"notes": ["In 10²¹ V/m², Vzz comes out as +4.21 (asymmetry 0.01) at Ho and +3.72 (asymmetry 0.00) at Tm. That isn't given as a value, since the 4f electrons are frozen as a round shell, which leaves out their own gradient."]}, "run_times": {"this_property": ["Our DFT code, r²SCAN+rVV10 single point with electric field gradients (12 atoms, 180 k-points): 8 s on 16 vCPUs (Intel Xeon)."]}}